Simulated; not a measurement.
{"formula": "La5NiGa2", "space_group": "Pbam", "property": "plasma frequency and Fermi velocity", "method": {"name": "r²SCAN", "program": "The DFT code and BoltzTraP2 26.3.1", "known_error": "In our tests on 28 metals, its plasma frequencies missed the measured ones by 13% in the median and were mostly too high, most of all in the magnets Fe and FeSn, at 1.7 and 2.6 times the measured."}, "notes": ["BoltzTraP2 interpolated the bands from 565 irreducible k-points. The sums over the Fermi surface are at 300 K, without spin–orbit coupling. The plasma frequency is Drude's, unscreened. All electrons are taken to have one mean free path λ, which isn't calculated. Correlations that make electrons heavier are left out."], "values": {"plasma_frequency_eV": 1.87, "rms_fermi_velocity_1e5_m_per_s": 1.98, "resistivity_times_mean_free_path_1e-16_ohm_m2": 30.2, "lowest_plasma_frequency_eV": 1.55, "highest_plasma_frequency_eV": 2.09, "resistivity_times_mean_free_path_along_best_axis_1e-16_ohm_m2": 24.7, "resistivity_times_mean_free_path_along_worst_axis_1e-16_ohm_m2": 41.7}, "structure": {"cell": {"a": 7.858, "b": 12.279, "c": 4.815}, "sites": [["La", "2a", 0, 0, 0], ["La", "4g", 0.1366, 0.2979, 0], ["La", "4h", 0.1809, 0.5801, 0.5], ["Ni", "2c", 0, 0.5, 0], ["Ga", "4h", 0.0814, 0.8366, 0.5]], "relaxed_in": "r²SCAN", "starting_structure": "a calculated one from the Alexandria database"}, "ground_state": {"method": "r²SCAN", "program": "dft", "energy_above_hull_meV_per_atom": 25, "magnetic_order": "none"}, "notes_on_the_results": {"notes": ["The plasma frequency is 2.09 eV along c, 1.94 along b and 1.55 along a, with a root mean square of 1.87. On their own k-mesh, these sums have 0.99 states per eV and atom at the Fermi level.", "The resistivity times λ is 24.7 × 10⁻¹⁶ Ω m² along c, 28.8 along b and 41.7 along a, with a harmonic mean of 30.2."]}, "run_times": {"this_property": ["r²SCAN single point with band energies, 7 runs (16 atoms, 96 k-points): from 21 s (bands at 40 k-points) to 86 s (bands at 565 k-points) on 16 vCPUs (AMD EPYC), summing to 6.0 min.", "BoltzTraP2, band interpolation and Boltzmann transport, 4 runs (16 atoms): from 3 s (12 bands, 40 irreducible k-points) to 4 s (13 bands, 565 irreducible k-points) on 4 vCPUs (Intel Xeon), summing to 13 s.", "Together these used 97 vCPU-minutes."]}}